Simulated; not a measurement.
{"formula": "La2Ni2Ge", "space_group": "C2/c", "property": "orbital make-up of the electronic states", "method": {"name": "r²SCAN, with Löwdin's projections of the states", "program": "our DFT code", "known_error": "In our tests on 61 crystals, our DFT code and VASP agreed within 0.05 eV on a centre and 1 point on a share nine times in ten, but another choice of orbitals often changes a share by 10 to 60% of itself, and typically moves a centre by 0.1 eV, or by 0.3 for an early metal's d and 0.7 for a metal's p."}, "notes": ["Our DFT code projects the states on free atoms' orbitals, made orthogonal by Löwdin's method, and our own script averages over energy, so counts and shares are approximate.", "A shell's centre is the mean energy of the middle 80% of its filled states, over all its element's atoms, and its marks are the means around their 10% and 90% points. Its count includes its share of the bonds, so a formally empty shell has one too.", "Energies are from the Fermi level, and states are counted down to −12 eV, or −17 for La 5d, Ge 4s and Ge 4p. A shell may have gaps between its marks, so its centre is a mean and needn't be a level. Weight in a distant band can pull a mark far out, and the centre too.", "Densities of states are of both spins, and are converged to about 5%, except beside narrow peaks and in dips. Those at the Fermi level are averaged over about 0.1 eV, so beside a steep edge they take in its tail.", "The rest of the states lies in shells that aren't named, such as most elements' outer s, or in no orbital, as between the atoms. Most metals' empty p shells aren't projected on, so their neighbours' counts and shares take in part of that weight.", "The d shell of La is wide enough to take in part of the neighbours' states, so its weight in the filled states and at the Fermi level can be too high.", "The f shell of La is empty in the free atom, so its count is mixed in from other states, and its weight in the filled states and at the Fermi level depends much on the projection."], "values": {"filled_shells": {"La 5d": {"electrons_per_atom": 2.3, "centre_eV": -2.45, "lower_mark_eV": -6.0, "upper_mark_eV": -0.5}, "La 4f": {"electrons_per_atom": 0.2, "centre_eV": -1.7, "lower_mark_eV": -3.3, "upper_mark_eV": -0.3}, "Ni 3d": {"electrons_per_atom": 8.9, "centre_eV": -1.96, "lower_mark_eV": -2.8, "upper_mark_eV": -1.1}, "Ge 4s": {"electrons_per_atom": 1.4, "centre_eV": -8.8, "lower_mark_eV": -9.1, "upper_mark_eV": -5.8}, "Ge 4p": {"electrons_per_atom": 3.0, "centre_eV": -2.7, "lower_mark_eV": -4.5, "upper_mark_eV": -0.6}}, "states_at_the_fermi_level_per_eV_per_atom": 0.4, "mean_states_per_eV_per_atom_in_ranges_from_the_fermi_level": {"−1.5 to 0 eV": 0.82, "−0.3 to 0 eV": 0.43, "0 to 0.3 eV": 0.61, "0 to 1.5 eV": 0.86}, "shares_at_the_fermi_level_percent": {"La 5d": 42, "Ni 3d": 30, "Ge 4p": 11, "La 4f": 5, "Ge 4s": 1, "the rest": 10}, "states_at_the_fermi_level_per_eV_per_atom_of_its_element": {"La 5d": 0.42, "La 4f": 0.053, "Ni 3d": 0.3, "Ge 4s": 0.027, "Ge 4p": 0.22}}, "structure": {"cell": {"a": 9.475, "b": 5.498, "c": 8.064, "beta": 106.05}, "sites": [["La", "8f", 0.1467, 0.1536, 0.1494], ["Ni", "8f", 0.1321, 0.3703, 0.4976], ["Ge", "4e", 0, 0.6536, 0.25]], "relaxed_in": "r²SCAN", "starting_structure": "a calculated one from the Alexandria database"}, "ground_state": {"method": "r²SCAN", "program": "our DFT code", "energy_above_hull_meV_per_atom": 59, "magnetic_order": "none"}, "notes_on_the_results": {"notes": ["Within 1.5 eV of the Fermi level the density of states, per eV and atom and averaged over about 0.1 eV, is highest (2.15) at the lower end of that range. Within 1.5 eV of the Fermi level it is lowest (0.38) at −0.05 eV."]}, "run_times": {"this_property": ["Our DFT code, r²SCAN single point with density of states (10 atoms, 320 k-points, 1,764-point k-mesh for the density of states): 70 s on 16 vCPUs (Intel Xeon)."]}}